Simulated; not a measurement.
{"series": "Metals at charge +1 in hydrogenated amorphous silicon carbonitride (SiCN:H) with 21% H", "what_changes": "the metal", "about": "These values are gathered from the members' own records, and the series may have further members that aren't given here. A pair of members is compared in the methods that have both. The methods disagree on it if two put it in opposite orders, each by more than any stated margin, and it's otherwise too close to tell if one is within that margin. Signs are counted likewise. A percentage is null where the mean size is within the margin. Agreement between methods doesn't show that they're right.", "quantities": [{"quantity": "the barrier to moving 10 Å from the lowest site, in eV", "methods_and_checks": ["Plane-wave PAW DFT, at Γ, as means over one to four periodic amorphous cells. The cells were quenched by a learned potential, or built by bond switching with an assumed chemistry and annealed by one, and then relaxed by DFT. r²SCAN found the structures. The other methods are single points at its lowest sites and its one or two highest tops, and may themselves prefer others. DD-PBE0 is PBE0 with 1/ε∞ of exact exchange. The guest is one added atom, and a charge is the whole cell's. The barriers missed their check, as singly charged ions' barriers in SiO₂ and As₂Se₃ were about a quarter too low, and most other films and charges are unchecked. Cells scatter by about 20%, and barriers over 2.8 eV are usually too high, as lower chains are missed."], "members": [{"member": "Li", "note": "r²SCAN's cells give 1.28 and 1.57. Some have doubts on their state or path.", "r²SCAN": 1.43, "r²SCAN+rVV10": 1.45, "PBEsol": 1.28, "HSE06": 1.31, "DD-PBE0": 1.33}, {"member": "Na", "note": "r²SCAN's cells give 1.14 and 2.16. Some have doubts on their state or path.", "r²SCAN": 1.65, "r²SCAN+rVV10": 1.68, "PBEsol": 1.63, "HSE06": 1.69, "DD-PBE0": 1.69}, {"member": "Al", "note": "Some have doubts on their state or path.", "r²SCAN+rVV10": 3.98, "PBEsol": 3.59, "HSE06": 4.14, "DD-PBE0": 4.13}, {"member": "K", "note": "r²SCAN's cells give 1.39 and 4.06. Some have doubts on their state or path.", "r²SCAN": 2.73, "r²SCAN+rVV10": 2.74, "PBEsol": 2.46, "HSE06": 2.67, "DD-PBE0": 2.67}, {"member": "Sc", "note": "r²SCAN's cells give 4.82 and 4.40. Some have doubts on their state or path.", "r²SCAN": 4.61, "r²SCAN+rVV10": 4.6, "PBEsol": 4.32, "HSE06": 4.63, "DD-PBE0": 4.62}, {"member": "Ti", "note": "r²SCAN's cells give 4.12 and 3.00. Some have doubts on their state or path.", "r²SCAN": 3.56, "r²SCAN+rVV10": 3.53, "PBEsol": 3.63, "HSE06": 3.64, "DD-PBE0": 3.62}, {"member": "Mn", "note": "r²SCAN's cells give 3.46 and 2.72. Some have doubts on their state or path.", "r²SCAN": 3.09, "r²SCAN+rVV10": 3.07, "PBEsol": 2.8, "HSE06": 2.91, "DD-PBE0": 2.91}, {"member": "Co", "note": "Some have doubts on their state or path.", "r²SCAN": 2.79, "r²SCAN+rVV10": 2.77, "PBEsol": 2.65, "HSE06": 2.64, "DD-PBE0": 2.63}, {"member": "Ni", "note": "r²SCAN's cells give 1.87 and 2.24. Some have doubts on their state or path.", "r²SCAN": 2.06, "PBEsol": 2.04, "HSE06": 1.75, "DD-PBE0": 1.77}, {"member": "Cu", "note": "r²SCAN's cells give 1.87 and 1.32. Some have doubts on their state or path.", "r²SCAN": 1.6, "r²SCAN+rVV10": 1.59, "PBEsol": 1.6, "HSE06": 1.59, "DD-PBE0": 1.6}, {"member": "Rb", "note": "r²SCAN's cells give 3.07 and 4.95. Some have doubts on their state or path.", "r²SCAN": 4.01, "r²SCAN+rVV10": 4.0, "PBEsol": 3.57, "HSE06": 3.9, "DD-PBE0": 3.9}, {"member": "Y", "note": "Some have doubts on their state or path.", "r²SCAN": 3.87, "r²SCAN+rVV10": 3.93, "PBEsol": 3.72, "HSE06": 3.73, "DD-PBE0": 3.74}, {"member": "Mo", "note": "r²SCAN's cells give 5.07 and 3.95. Some have doubts on their state or path.", "r²SCAN": 4.51, "r²SCAN+rVV10": 4.5, "PBEsol": 4.82, "HSE06": 4.42, "DD-PBE0": 4.44}, {"member": "Rh", "note": "Some have doubts on their state or path.", "r²SCAN": 3.57, "r²SCAN+rVV10": 3.56, "HSE06": 3.41, "DD-PBE0": 3.41}, {"member": "Ag", "note": "r²SCAN's cells give 1.66 and 1.81. Some have doubts on their state or path.", "r²SCAN": 1.73, "r²SCAN+rVV10": 1.73, "PBEsol": 1.54, "HSE06": 1.75, "DD-PBE0": 1.75}, {"member": "In", "note": "Some have doubts on their state or path.", "r²SCAN": 3.05, "r²SCAN+rVV10": 3.07, "PBEsol": 2.82, "HSE06": 3.03, "DD-PBE0": 3.04}, {"member": "Cs", "note": "Some have doubts on their state or path.", "r²SCAN": 4.93, "r²SCAN+rVV10": 4.89, "PBEsol": 4.32, "HSE06": 4.86, "DD-PBE0": 4.85}, {"member": "La", "note": "Some have doubts on their state or path.", "r²SCAN": 4.22, "r²SCAN+rVV10": 4.21, "PBEsol": 3.94, "HSE06": 4.33, "DD-PBE0": 4.32}, {"member": "Ta", "note": "Some have doubts on their state or path.", "r²SCAN": 6.58, "r²SCAN+rVV10": 6.61, "PBEsol": 6.15, "HSE06": 6.54, "DD-PBE0": 6.54}, {"member": "Ir", "note": "r²SCAN's cells give 7.07 and 4.78. Some have doubts on their state or path.", "r²SCAN": 5.93, "r²SCAN+rVV10": 5.89, "PBEsol": 5.56, "HSE06": 5.98, "DD-PBE0": 5.97}, {"member": "Bi", "note": "r²SCAN's cells give 4.35 and 3.69. Some have doubts on their state or path.", "r²SCAN": 4.02, "r²SCAN+rVV10": 4.01, "PBEsol": 3.63, "DD-PBE0": 4.04}]}]}